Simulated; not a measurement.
{"formula": "Pd5AgGe2", "space_group": "Immm", "property": "optical response and colour of a metal", "method": {"name": "r²SCAN", "program": "dft", "known_error": "In our tests on 21 metals, its reflectance near 633 nm missed the measured one by 4 percentage points in the median, but by 19 to 28 in copper, TiN and AuAl₂, and in an earlier test by 38 in VN."}, "notes": ["The spectrum is that of independent particles, without local fields or spin–orbit coupling. The free electrons' damping isn't calculated, but taken as 0.1 eV. The transitions between bands are smeared by 0.1 eV, and their lifetimes, which would smooth peaks and dips, are left out.", "A reflectance is a flat surface's at normal incidence, and the colour is that of its mirror reflection in daylight. They and ε are means over polarisations. The film is free-standing and has that mean ε, and the sunlight is AM1.5G. The sphere is far smaller than the wavelength, and a value for a range is a mean over photon energy.", "The lowest plasmon is taken as the first energy at which ε₁ rises through zero with an ε₂ under 2, or under 5 if that zero is sharp."], "structure": {"cell": {"a": 3.049, "b": 7.462, "c": 11.046}, "sites": [["Pd", "2a", 0, 0, 0], ["Pd", "8l", 0, 0.254, 0.3639], ["Ag", "2d", 0.5, 0, 0.5], ["Ge", "4i", 0, 0, 0.2241]], "relaxed_in": "r²SCAN", "starting_structure": "a calculated one from the Alexandria database"}, "values": {"unscreened_plasma_energy_of_free_electrons_eV": 4.66, "least_unscreened_plasma_energy_over_polarisations_eV": 4.13, "polarisation_of_plasmon_and_onset": "along b", "lowest_plasmon_eV": null, "interband_onset_eV": null, "reflectance_percent": {"450 nm": 51, "550 nm": 53, "633 nm": 59, "650 nm": 59}, "permittivity_at_633_nm": {"ε1": -5.7, "ε2": 18}, "interband_ε2": {"0.5 eV": 74, "0.75 eV": 49, "1 eV": 39, "1.25 eV": 29, "1.5 eV": 22, "2 eV": 17, "3 eV": 11, "5 eV": 6.4}, "plasmonic_quality_−ε1/ε2_at_633_nm": 0.32, "colour_CIELAB": {"L*": 78, "a*": 4, "b*": 4, "C*": 6}, "sunlight_absorbed_by_an_opaque_piece_percent": 38, "daylight_through_a_10_nm_film_percent": 30, "width_of_hyperbolic_range_eV": 0.0, "absorption_of_a_small_sphere_in_water_um2_per_um3": {"400 to 700 nm": 19, "700 to 1350 nm": 5.3}, "mean_interband_ε2_from_800_to_2500_nm": 40}, "ground_state": {"method": "r²SCAN", "program": "dft", "energy_above_hull_meV_per_atom": 92, "magnetic_order": "none"}, "notes_on_the_results": {"notes": ["The free electrons' plasma energy is 4.66 eV (4.7 along a, 5.1 along b and 4.1 along c). The plasmon is given for light polarised along b, where the crystal conducts best. That polarisation's ε₁ first rises through zero at 5.44 eV, but with an ε₂ of 5.9 that is too damped to count as a plasmon. That polarisation has no plasmon up to 24 eV.", "For light polarised along b, the ε₂ of the transitions between bands is already over 1 at 0.3 eV, the lowest energy that is looked at, so no onset is given.", "At 633 nm, depending on the polarisation, it reflects 57% along a, 64% along b and 55% along c, a contrast of 8 points by the unrounded values.", "The absorption of a small sphere of it in water has no strong, clear peak between 0.5 and 5 eV, but rises to 70 μm² per μm³ by 5 eV. The sphere's plasmon needs ε₁ near −3.5 and a small ε₂.", "From 4.06 eV to 6.76 eV, ε₁ is negative for one polarisation and positive for another. But to count as hyperbolic it has to be larger in size than ε₂ in both, and no such range is 0.05 eV wide. Within that stretch it comes nearest at 4.76 eV, where ε is 1.2 + 6.4i along a, −0.94 + 6.8i along b and −2.3 + 7.1i along c."]}, "run_times": {"this_property": ["r²SCAN single point with independent-particle optics (8 atoms, 540 k-points, 270-point k-mesh for the optics, 134 bands, k·p interpolation between the k-points): 2.0 min on 4 vCPUs (AMD EPYC)."]}}